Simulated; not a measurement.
{"formula": "CuAlSe2", "space_group": "I-42d", "property": "vacancy", "of": {"defect": "Al vacancy", "ends_as": "Cu on Al's site beside a vacancy of Cu", "charge": 0}, "method": {"name": "r²SCAN supercell, relaxed in a fixed cell", "program": "dft", "known_error": "In 25 pure metals the vacancy's energy was 0.3 eV from the measured one on average and up to 1.1 eV off, and five vacancies other than O's in compounds with a gap were 0.2 to 1.1 eV too low; no alloy or metallic compound was checked, and of magnetic compounds only two oxides, whose O vacancies were 0.3 and 0.9 eV too high."}, "notes": ["It is in a supercell of 64 atoms that repeats every 11.2 Å.", "In the compound the chemical potential of Al is at most its element's, and wherever it is lower, the vacancy costs less by as much.", "This functional tends to spread holes that may really be localised, with a distortion and a deep level, and no starting structure was made to localise a single one.", "Only the neutral defect was calculated, though in a crystal with a gap a charged one may cost less.", "The remaining notes are on the crystal's structure and ground state.", "r²SCAN puts Cu's and Ag's filled d levels too high, so such a compound's gap is typically 0.6 to 1.1 eV too narrow, and can close."], "caution": "Some of these results are doubtful; see the notes after them.", "structure": {"cell": {"a": 5.595, "c": 11.049}, "sites": [["Cu", "4a", 0, 0, 0], ["Al", "4b", 0, 0, 0.5], ["Se", "8d", 0.2526, 0.25, 0.125]], "relaxed_in": "r²SCAN", "starting_structure": "a measured one from the Crystallography Open Database"}, "values": {"formation_energy_with_its_atom_put_in_its_element_eV": 2.74, "the_same_with_no_atom_moved_eV": 3.95, "element_as": "fcc Al (space group Fm-3m)", "change_of_net_moment_muB": 1.1}, "ground_state": {"method": "r²SCAN", "program": "dft", "energy_above_hull_meV_per_atom": 0, "magnetic_order": "none"}, "notes_on_the_results": {"notes": ["Relaxing moves the nearest atoms: 4 Se by 0.01 Å inwards on average. One Cu atom moves into the empty site and leaves its own, so the defect is an antisite beside a vacancy of Cu. The distances that shorten by 0.4 Å or more, to under 3.6 Å, are 1 Cu–Se from 6.06 to 2.40 Å and 2 Cu–Se from 4.60 to 2.41 Å.", "The crystal's gap in r²SCAN is 1.50 eV, and the vacancy leaves 3.0 holes in the valence band or near it. Electrons or holes crowd the band of so small a cell, and an estimate of that, 0.17 eV, has been taken off the energy. Even so, the vacancy's energy can lie 0.5 eV from a lone one's.", "A learned potential (PET-OMat) gave DFT its first guess, and found no other low minimum by pushing the atoms around this vacancy. Two further starting structures for DFT had a new bond between two of the vacancy's anions. Those gave no clearly lower form. The potential also relaxed nearby atoms of other elements into the empty site. Only its lowest result was a further starting structure for DFT, with one Cu moved in from 3.9 Å away. That led to the lowest form. No run began with a new bond between the anions around the site that the Cu left, which might lower the form with the moved Cu. A form with the site still empty could persist behind a barrier, which wasn't calculated. Such a search can miss a still lower form. Also relaxed: the same site from its first guess, 0.76 eV higher (its largest move is Cu's 0.12 Å)."]}, "run_times": {"this_property": ["The learned potential PET-OMat, relaxations of a supercell with a vacancy (63 atoms, 1 defect position): 40 s on 16 vCPUs (Intel Xeon).", "r²SCAN relaxation in a fixed cell, 9 runs (9 k-points): from 37 s (63 atoms, 5 steps) to 5.1 min (63 atoms, spin-polarised, 3 steps) on 16 vCPUs, summing to 18 min.", "r²SCAN single point, 9 runs (63 atoms, spin-polarised): from 34 s (9 k-points) to 2.9 min (16 k-points) on 16 vCPUs, summing to 12 min.", "r²SCAN single point, 7 runs: from 6 s (8 atoms, 72 k-points) to 12 min (63 atoms, 9 k-points, spin-polarised) on 4 vCPUs (Intel Xeon), summing to 37 min.", "Together these used 11 vCPU-hours.", "Its runs, timed or not, include those on the perfect crystal, but not any shared ones behind its element's energy.", "Besides those, the learned potential PET-OMat, relaxations with an atom of another element moved into the empty site: 3 min on 16 vCPUs (Intel Xeon), for 64 vacancies at once."]}}